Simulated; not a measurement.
{"formula": "Na2CdGe2S6", "space_group": "Cc", "property": "the gap in a hybrid whose exact exchange follows the crystal's screening at every distance", "method": {"name": "a range-separated dielectric-dependent hybrid, starting from the crystal as relaxed in r²SCAN", "program": "dft", "run_in": "DD-RSH-CAM with spin–orbit coupling", "in_general": "DD-RSH-CAM (Chen et al., 2018, Phys. Rev. Materials 2, 073803) has full exact exchange at short range, and at long range a share 1/ε∞, by r²SCAN. Elements beyond Ni bring spin–orbit coupling, except beside some lanthanides. Zero-point motion is omitted. On 37 semiconductors without O or Cu, at measured cells, its mean error was 0.16 eV, and plain HSE06's 0.22. Many oxides' gaps are 0.5 to 1 eV too wide. The DFT code gives the permittivity, the screening and the levels. Our own scripts fit the range, and find the band edges, taking levels between the k-mesh's points from a like hybrid of shorter range."}, "notes": ["The DFT code calculated the crystal as relaxed in r²SCAN, with no atom moved, and made its orbitals self-consistent in the dielectric-dependent hybrid DD-RSH-CAM. Here its share of exact exchange falls from 100% at short range to 22.8% at long range, and the rest is PBE's. The share is half way down when two electrons are 0.40 Å apart."], "values": {"band_gap_by_DD-RSH-CAM_in_eV": 4.35, "excess_of_the_least_direct_gap_over_the_band_gap_by_DD-RSH-CAM_in_eV": 0, "electronic_permittivity_by_r²SCAN": 4.38, "inverse_range_of_the_screening_in_Å⁻¹": 1.19}, "structure": {"cell": {"a": 7.338, "b": 12.692, "c": 11.657, "beta": 98.74}, "sites": [["Na", "4a", 0, 0.0091, 0], ["Na", "4a", 0.109, 0.3001, 0.6366], ["Cd", "4a", 0.1693, 0.2503, 0.2895], ["Ge", "4a", 0.0419, 0.6385, 0.512], ["Ge", "4a", 0.3565, 0.0234, 0.7637], ["S", "4a", 0.0962, 0.0553, 0.2746], ["S", "4a", 0.1125, 0.4327, 0.8468], ["S", "4a", 0.304, 0.3417, 0.1265], ["S", "4a", 0.3497, 0.1864, 0.8159], ["S", "4a", 0.3707, 0.2804, 0.485], ["S", "4a", 0.3908, -0.0012, 0.575]], "relaxed_in": "r²SCAN", "starting_structure": "a measured one from the Crystallography Open Database"}, "notes_on_the_results": {"notes": ["The share at long range is the inverse of the electronic permittivity, which by perturbation theory in r²SCAN is 4.38, the mean of the principal values 4.10, 4.44 and 4.60.", "The inverse range, μ = 1.19 Å⁻¹, is fitted to the screening, as calculated at 1196 wavevectors in the random-phase approximation on r²SCAN's bands.", "Band gap in DD-RSH-CAM, with spin–orbit coupling: 4.35 eV, direct, at Γ. Without the coupling the band gap is 4.36 eV. The change that the coupling makes was found on a coarser k-mesh."]}, "run_times": {"this_calculation": ["r²SCAN DFPT permittivity and Born charges with their ground state (22 atoms, 30 k-points, further k-points of its own for the field's response): 17 s on 16 vCPUs (AMD EPYC).", "RPA@r²SCAN dielectric matrix at one q-point with its ground state (22 atoms, 3 k-points, 2,238 empty bands, 100 eV screening cutoff): 2.7 min on 16 vCPUs (AMD EPYC).", "DD-RSH-CAM single point, 2 runs (22 atoms): 1.7 min (12 k-points) and 2.9 min (18 k-points) on 16 vCPUs (AMD EPYC).", "DD-RSH-CAM's screened stand-in single point with band energies, 2 runs (22 atoms, bands at 5 k-points): 3.5 min (18 k-points) and 3.5 min (12 k-points) on 16 vCPUs (AMD EPYC).", "r²SCAN+SOC single point with band energies (22 atoms, 12 k-points, with a search for the band edges over many further k-points): 78 s on 16 vCPUs (AMD EPYC).", "DD-RSH-CAM+SOC single point (22 atoms, 12 k-points): 14 min on 32 vCPUs (AMD EPYC).", "Together these used 12 vCPU-hours."]}}